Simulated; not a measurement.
{"formula": "MgSnSb2", "space_group": "I-42d", "property": "point defect", "of": {"defect": "O on Sb's site"}, "method": {"name": "HSE06 supercell at one k-point, with the atoms held where r²SCAN+rVV10 left them after a search in PBEsol, and corrected for its size", "program": "VASP 6.6.1, with our DFT code for the band gap and the permittivities, and pydefect 0.10.1 for the correction", "known_error": "Twenty donors' levels were 0.13 eV from measured ones on average, but the eight deeper than 0.1 eV were 0.3 off and the worst 1.2."}, "notes": ["Charges from +1 to −1 were calculated, in a supercell of 48 atoms whose images lie 12.2 Å apart. There, at one mean-value k-point, away from Γ, VASP relaxed eleven defect structures with PBEsol, and then, with r²SCAN+rVV10, the best at each charge that the defect held. A relaxation stops, often at its first step in the second functional, once it is predicted to gain under 4 meV more in the first or 8 meV in the second, and that gain is counted. One that runs out of steps may have up to 50 meV left. The size correction (after Kumagai and Oba) uses a static permittivity of 13.3 to 14.1 by axis.", "Only the nearest neighbours are listed, so longer bonds may be left out.", "The remaining notes are on the crystal's structure and ground state.", "Without spin–orbit coupling, a narrow gap in r²SCAN+rVV10 of a compound of Sb, Te, Hg or Tl can be too wide as well as too narrow.", "With spin–orbit coupling a gap in r²SCAN+rVV10 is usually too narrow, so it needn't be nearer the real one than the gap without."], "caution": "Some of these results are doubtful; see the notes after them.", "structure": {"cell": {"a": 6.538, "c": 12.842}, "sites": [["Mg", "4a", 0, 0, 0], ["Sn", "4b", 0, 0, 0.5], ["Sb", "8d", 0.249, 0.25, 0.125]], "relaxed_in": "r²SCAN+rVV10", "starting_structure": "a calculated one, made by putting other elements into a structure from the Materials Project or the Crystallography Open Database and relaxing it with the learned potential PET-OMat"}, "values": {"host_band_gap_eV": 1.02, "stable_charges": [1, 0, -1], "transition_levels": [{"charges": "+1/0", "above_valence_band_eV": 0.32, "below_conduction_band_eV": 0.7}, {"charges": "0/-1", "above_valence_band_eV": 0.43, "below_conduction_band_eV": 0.59}]}, "ground_state": {"method": "r²SCAN+rVV10", "program": "our DFT code", "energy_above_hull_meV_per_atom": 22, "magnetic_order": "none"}, "notes_on_the_results": {"notes": ["VASP then ran HSE06 on four of the defect's structures and on the perfect cell, with the atoms held. Those are the states that were stable in r²SCAN or might become so, and the hybrid hasn't tested any other charge. The valence-band top is the perfect cell's highest level, moved by r²SCAN's step from its k-point to the true top, and the gap of 1.0 eV is HSE06's by our DFT code. These values leave out spin–orbit coupling, which narrows the ground state's gap by 0.18 eV.", "As the Fermi level rises through the gap, the defect's charge goes from +1 to 0, then −1. (+1/0) lies 0.32 eV above the valence-band top and 0.70 eV below the conduction-band bottom. (0/−1) lies 0.43 eV above the valence-band top and 0.59 eV below the conduction-band bottom.", "Counting from the valence-band top, the study from r²SCAN+rVV10's energies, in the same gap, has (+1/0) at 0.18 eV; (0/−1) at 0.33 eV.", "At a charge of +1, it has 2 Mg at 1.98 Å and 1 Sn at 2.10 Å, where Sb had 2 Mg at 2.81 Å and 2 Sn at 2.82 Å (of which 1 Sn is now 4.22 Å away), and lies 0.8 Å off the site, and 2 Mg atoms have moved 0.8 Å towards the defect's site. At a charge of 0, with one unpaired electron and 42% of the atoms' spin on one Sn, it has 2 Mg at 2.00 Å and 1 Sn at 2.07 Å, where Sb had 2 Mg at 2.81 Å and 2 Sn at 2.82 Å (of which 1 Sn is now 3.59 Å away), and lies 0.8 Å off the site, and 2 Mg atoms have moved 0.8 Å towards the defect's site. At a charge of −1, it has 2 Mg at 1.97 Å and 1 Sn at 2.08 Å, where Sb had 2 Mg at 2.81 Å and 2 Sn at 2.82 Å (of which 1 Sn is now 3.38 Å away), and lies 1.0 Å off the site, and 2 Mg atoms have moved 0.8 to 0.9 Å towards the defect's site.", "The charge 0 is stable by only 0.05 eV, which is within this method's error, so it may not be stable at all."]}, "run_times": {"this_property": ["Our DFT code, r²SCAN single point, 2 runs (8 atoms): 6 s (32 k-points) and 10 s (147 k-points) on 4 vCPUs.", "Our DFT code, r²SCAN single point with band energies, 3 runs (8 atoms, 75 k-points): from 5 s (bands at 4 k-points) to 23 s (bands at 61 k-points) on 4 vCPUs, summing to 37 s.", "Our DFT code, HSE06 single point with band energies (8 atoms, 75 k-points, bands at 2 k-points): 45 s on 16 vCPUs (AMD EPYC).", "Our DFT code, r²SCAN DFPT Γ-point phonons, permittivity and Born charges with their ground state (8 atoms, 75 k-points, further k-points of its own for the field's response): 1.9 min on 4 vCPUs (AMD EPYC 9R45).", "pydefect, finite-size charge corrections, 15 runs: 2 to 3 s each on 4 vCPUs, summing to 33 s.", "Its runs, timed or not, include those on the perfect crystal, and the semilocal search for the defect's structures."]}}